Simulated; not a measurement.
{"formula": "LaRu4Sb12", "space_group": "Im-3", "property": "relaxed structure and ground state", "method": {"name": "rev-vdW-DF2", "program": "VASP 6.6.1", "in_general": "The crystal is relaxed with density functional theory in VASP, a plane-wave PAW code, using rev-vdW-DF2, a nonlocal van der Waals functional, with spin. DFT starts from a learned potential's guess (PET-MAD or PET-OMat) where that lies near the starting structure, and from the starting structure too where the guess goes far. A few collinear magnetic orders are tried wherever a moment survives, and the relaxation keeps the starting symmetry unless such an order lowers it. All this is at 0 K, for perfectly ordered crystals, without zero-point energy, spin–orbit coupling or a Hubbard U. VASP gives the energies, forces and stresses, and our own optimiser moves the atoms and the cell, with the stress corrected for the finite cutoff."}, "structure": {"cell": {"a": 9.353}, "sites": [["La", "2a", 0, 0, 0], ["Ru", "8c", 0.25, 0.25, 0.25], ["Sb", "24g", 0, 0.1583, 0.3404]], "relaxed_in": "rev-vdW-DF2", "starting_structure": "a calculated one from the Materials Project", "before_relaxation": {"space_group": "Im-3", "cell": {"a": 9.337}, "sites": [["La", "2a", 0, 0, 0], ["Ru", "8c", 0.25, 0.25, 0.25], ["Sb", "24g", 0, 0.1586, 0.3412]]}}, "values": {"volume_Å3_per_atom": 24.06, "density_g_per_cm3": 8.14, "formation_energy_eV_per_atom": -0.328, "band_gap_eV": 0.0, "magnetic_order": "none"}, "notes_on_the_results": {"notes": ["Relaxed LaRu₄Sb₁₂: space group Im-3, 17 atoms in the primitive cell, 24.06 Å³ per atom, 8.14 g/cm³", "Neighbours: La has 12 Sb at 3.51 Å [distorted icosahedron]. Ru has 6 Sb at 2.63 Å [octahedron, angles 84 to 96°]. Sb has 2 Ru at 2.63 Å (126° apart), 2 Sb at 2.96 and 2.99 Å and 1 La at 3.51 Å.", "Formation energy: −0.328 eV per atom, from double hcp La (space group P6_3/mmc), hcp Ru (space group P6_3/mmc) and rhombohedral Sb (space group R-3m).", "Magnetism: no moments survive from a start with parallel spins.", "Band gap (rev-vdW-DF2): none, so it is a metal. The density of states at the Fermi level, averaged over about 0.1 eV, is 0.53 per eV per atom."]}, "run_times": {"this_calculation": ["VASP, rev-vdW-DF2 single point, 2 runs (17 atoms): 1.9 min (3×3×3 k-mesh, spin-polarised, light settings) and 2.6 min (5×5×5 k-mesh) on 32 vCPUs.", "The learned potential PET-OMat, finite-difference Hessian to precondition DFT's relaxation (17 atoms): 10 s on 4 vCPUs (AMD EPYC).", "VASP, rev-vdW-DF2 relaxation (17 atoms, 4×4×4 k-mesh, 3 steps): 7.4 min on 32 vCPUs (AMD EPYC).", "VASP, rev-vdW-DF2 single point with band energies (17 atoms, 5×5×5 k-mesh, bands at 23 k-points): 6.5 min on 32 vCPUs (AMD EPYC).", "Together these used 9.8 vCPU-hours."]}}